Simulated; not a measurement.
{"formula": "RbSr2PuBr8", "space_group": "P2/m", "property": "band gap", "method": {"name": "HSE06, without phonons or spin–orbit coupling", "program": "dft", "known_error": "We have no test on such magnets, and in our tests on four magnetic dioxides of actinides HSE06 missed the measured gap by 0.3 eV on average."}, "notes": ["The least direct gap is taken within one spin.", "Spin–orbit coupling, which is left out, splits a partly filled f shell, and may change this gap markedly.", "Coordinates of k are in the reciprocal axes of the conventional cell.", "The remaining notes are on the crystal's structure and ground state.", "A partly filled 5f shell has several states in r²SCAN, and a calculation can end in one that is up to 0.1 eV per atom above the lowest, with another gap and another ranking of the magnetic orders.", "r²SCAN puts the filled 5f levels of plutonium too high and the empty ones too low, so the real gap may be much wider than r²SCAN's, as it was by 1.5 to 2 eV in our tests of three dioxides.", "r²SCAN+rVV10 can choose the wrong magnetic order, or give one to a crystal that really has none."], "caution": "The crystal's structure or ground state is in some doubt; see the notes after the results.", "values": {"band_gap_eV": 3.43, "gap_type": "indirect", "valence_top_at": "Γ", "conduction_bottom_at": "zone-boundary point k = (0.5, 0, 0)", "least_direct_gap_eV": 3.46, "least_direct_gap_at": "Γ", "band_gap_with_spin_orbit_eV": null}, "structure": {"cell": {"a": 6.87, "b": 9.471, "c": 6.982, "beta": 90.03}, "sites": [["Rb", "1a", 0, 0, 0], ["Sr", "2l", 0.5, 0.2473, 0.5], ["Pu", "1b", 0, 0.5, 0], ["Br", "2m", 0.2547, 0, 0.6115], ["Br", "2n", 0.2456, 0.5, 0.6569], ["Br", "4o", 0.2504, 0.2828, 0.1429]], "relaxed_in": "r²SCAN+rVV10", "starting_structure": "a calculated one from the Alexandria database"}, "ground_state": {"method": "r²SCAN+rVV10", "program": "dft", "energy_above_hull_meV_per_atom": 85, "band_gap_eV": 1.1, "band_gap_with_spin_orbit_eV": 0.94, "magnetic_order": "ferromagnetic", "kind_of_order_is_decided_in_this_method": false}, "notes_on_the_results": {"notes": ["Both edges belong to the majority spin.", "HSE06 with spin–orbit coupling isn't set up here for magnets. The change that the coupling makes in r²SCAN+rVV10 would leave a gap of 3.26 eV, but what it does to this partly filled shell there needn't hold in HSE06.", "The remaining notes are on the crystal's structure and ground state.", "The ground state's moments on plutonium are the spins alone, without the orbital moments that spin–orbit coupling brings. The real moments on plutonium, and their order, may be quite different, or they may vanish.", "The magnetic order is undecided, since the lowest states are too close to rank with confidence."]}, "run_times": {"this_property": ["HSE06 single point with band energies (12 atoms, 3×3×3 k-mesh, bands at 7 k-points, spin-polarised): 9.4 min on 16 vCPUs (Intel Xeon).", "HSE06 single point with band energies (12 atoms, 3×3×3 k-mesh, bands at 7 k-points, spin-polarised): 4.0 min on 32 vCPUs (AMD EPYC).", "PBEsol+U single point, 3 runs (12 atoms, 8 k-points, spin-polarised): 20 to 73 s each on 4 vCPUs (Intel Xeon), summing to 2.1 min.", "PBEsol+U search for the lowest filling of the orbitals (12 atoms, 8 k-points, spin-polarised, light settings): 2.2 min on 4 vCPUs (Intel Xeon).", "Together these used 4.9 vCPU-hours."]}}